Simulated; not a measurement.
{"formula": "EuAuSb", "space_group": "P6_3/mmc", "property": "the elastic constants, and the bulk, shear and Young's moduli, in HSE06+D3", "method": {"name": "small strains in HSE06, starting from the crystal as relaxed in HSE06+D3", "program": "dft", "run_in": "HSE06+D3", "by_quantity": ["bulk modulus: HSE06+D3, Hill's mean"], "in_general": "The crystal is relaxed in HSE06, with D3 dispersion if its ground state is in HSE06+D3 or has layers, chains or molecules, and strained slightly along each independent direction, in its magnetic order. Each cell's atoms are relaxed on a coarse k-mesh, and r²SCAN's change of stress on a fine one corrects for that, except in magnetic, correlated or nearly gapless insulators. The moduli are Hill's means at 0 K. The DFT code relaxes the crystal and each strained cell's atoms, and gives the stresses. Our own scripts combine them and fit the constants.", "caveats": ["Those differ slightly, which adds to the error of any difference between the runs, and can by itself fail a check."]}, "values": {"bulk_modulus_in_HSE06+D3_in_GPa": 64, "shear_modulus_in_HSE06+D3_in_GPa": 41, "Young's_modulus_in_HSE06+D3_in_GPa": 101}, "structure": {"cell": {"a": 4.647, "c": 8.132}, "sites": [["Eu", "2a", 0, 0, 0], ["Au", "2c", "1/3", "2/3", 0.25], ["Sb", "2d", "1/3", "2/3", 0.75]], "relaxed_in": "HSE06+D3", "starting_structure": "a measured one from the Crystallography Open Database"}, "notes_on_the_results": {"notes": ["The DFT code strained the relaxed crystal in HSE06+D3. Its largest moment is 6.95 μB. Its stresses are corrected for a coarse k-mesh by runs of r²SCAN+rVV10. r²SCAN+rVV10 has next to no gap there, so a second coarse mesh checks that correction.", "Elastic constants in GPa (atoms relaxed under strains of about 2%, x along a and y in the plane of a and b): C₁₁ = 167, C₁₂ = 70.7, C₁₃ = 28.6, C₃₃ = 64.5, C₄₄ = 36.9.", "A polycrystal, by Hill's mean: bulk modulus 63.5 GPa, shear modulus 40.9 GPa, Young's modulus 101 GPa, Poisson's ratio 0.24.", "With 144 k-points on the coarse mesh in place of 81, the bulk and shear moduli are 63.6 and 40.9 GPa, and single strains' stiffnesses move by up to 3%.", "Held at HSE06+D3's lattice and not its own, and with its atoms relaxed, r²SCAN+rVV10 gives a bulk modulus of 69.6 GPa and a shear modulus of 34.4 GPa."], "on_the_method": {"caveats": ["The DFT code strained the relaxed crystal in HSE06+D3. Its largest moment is 6.95 μB. Its stresses are corrected for a coarse k-mesh by runs of r²SCAN+rVV10.", "With 144 k-points on the coarse mesh in place of 81, the bulk and shear moduli are 63.6 and 40.9 GPa, and single strains' stiffnesses move by up to 3%."]}}, "run_times": {"this_calculation": ["r²SCAN+rVV10 relaxation in a fixed cell for the elastic constants, 5 runs (6 atoms, 2,025 k-points, spin-polarised): from 36 s (1 step) to 14 min (7 steps) on 16 vCPUs, summing to 24 min.", "HSE06+D3 relaxation in a fixed cell for the elastic constants, 5 runs (6 atoms, 81 k-points, spin-polarised): from 42 s (1 step) to 7.0 min (6 steps) on 16 vCPUs, summing to 14 min.", "r²SCAN+rVV10 single point for the elastic constants, 9 runs (6 atoms, spin-polarised): from 9 s (81 k-points) to 22 s (144 k-points) on 4 vCPUs (AMD EPYC), summing to 2.3 min.", "r²SCAN+rVV10 single point for the elastic constants, 5 runs (6 atoms, 2,025 k-points, spin-polarised): 24 s to 2.4 min each on 16 vCPUs, summing to 5.6 min.", "HSE06+D3 single point for the elastic constants, 4 runs (6 atoms, 144 k-points, spin-polarised): 1.7 to 5.6 min each on 16 vCPUs, summing to 12 min.", "Together these used 15 vCPU-hours."]}}